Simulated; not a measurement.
{"formula": "Ca4AuBi2", "space_group": "R-3m", "property": "Bader charges", "method": {"name": "r²SCAN+rVV10, with Bader's analysis of the density", "program": "our DFT code", "known_error": "In our tests on over 100 crystals, our DFT code's and VASP's mean charges of an element differed by 0.01 e in the median, and by about 0.3 e at most, in perchlorates, where our DFT code's match a calculation with all the electrons."}, "notes": ["A Bader charge is not an oxidation state: in a salt it's usually smaller, and in an alloy it also counts how the atoms share the space.", "Our own script averages the atoms' charges, and gives any maximum of the density on a bond between two like atoms of a non-metal or metalloid to those atoms.", "Electrons between the atoms, as in an electride, count as an atom's unless the density has a maximum there.", "The values leave out spin–orbit coupling."], "values": {"mean_charges_e": {"Ca": 1.35, "Au": -1.43, "Bi": -1.98}, "mean_basin_volumes_Å3": {"Ca": 16.1, "Au": 35.8, "Bi": 56.4}}, "structure": {"cell": {"a": 5.306, "c": 26.212}, "sites": [["Ca", "6c", 0, 0, 0.121], ["Ca", "6c", 0, 0, 0.3705], ["Au", "3a", 0, 0, 0], ["Bi", "6c", 0, 0, 0.2446]], "relaxed_in": "r²SCAN+rVV10", "starting_structure": "a calculated one from the Alexandria database"}, "ground_state": {"method": "r²SCAN+rVV10", "program": "our DFT code", "energy_above_hull_meV_per_atom": 109, "magnetic_order": "none"}, "notes_on_the_results": {"notes": ["The remaining notes are on the crystal's structure and ground state.", "Spin–orbit coupling takes the ground state's density of states at the Fermi level from 0.50 to 0.61 per eV per atom."]}, "run_times": {"this_property": ["Our DFT code, r²SCAN+rVV10 single point with Bader charges (7 atoms, 500 k-points): 14 s on 4 vCPUs (AMD EPYC)."]}}